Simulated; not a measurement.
{"formula": "Rh2IrO6", "space_group": "P4_2/mnm", "property": "Mössbauer parameters", "of": {"nucleus": "193Ir"}, "method": {"name": "r²SCAN", "program": "dft", "known_error": "These runs use the DFT code's usual PAW data, as the ground state did."}, "notes": ["The hyperfine field rests on the calculated magnetic order, leaves out its orbital and dipolar parts, which can be as large, and isn't given as a value. It has hardly been tested at this nucleus, and may be several times off.", "Spin–orbit coupling is left out, which can move the gradients at and beside Ir. In our tests it moved some heavy elements' by next to nothing, and Bi's in Bi₂Se₃ by over half.", "The gradients are those of the magnetic state, whose order, uneven filling of the orbitals or slight distortion can give a site a gradient or an asymmetry that the structure's symmetry forbids.", "The remaining notes are on the crystal's structure and ground state.", "Without a U, r²SCAN can turn an insulating oxide or halide with moments into a metal.", "r²SCAN can give a metal moments that are too large, or that the real one lacks, and can choose the wrong order."], "caution": "The crystal's structure or ground state is in some doubt; see the notes after the results.", "values": {"sites": {"Ir": {"isomer_shift_mm_per_s": -0.27, "quadrupole_splitting_mm_per_s": -3.69, "Vzz_1e21_V_per_m2": -23.8, "asymmetry": 0.13, "Vzz_axis": "along c", "contact_hyperfine_field_T": null}}}, "structure": {"cell": {"a": 4.491, "c": 9.331}, "sites": [["Rh", "4e", 0, 0, 0.3334], ["Ir", "2a", 0, 0, 0], ["O", "4f", 0.3034, 0.3034, 0], ["O", "8j", 0.3087, 0.3087, 0.3343]], "relaxed_in": "r²SCAN", "starting_structure": "a guess, made by putting other elements into another crystal's structure, and relaxing or resizing it with learned potentials"}, "ground_state": {"method": "r²SCAN", "program": "dft", "energy_above_hull_meV_per_atom": 0, "magnetic_order": "ferromagnetic", "kind_of_order_is_decided_in_this_method": false}, "notes_on_the_results": {"notes": ["The parameters are for atoms at rest. Velocities are for the γ ray of 73 keV. The splitting has the sign of eQVzz, for the ground level's tabulated quadrupole moment Q of +751 mb (Stone, IAEA, INDC(NDS)-0833, 2021).", "At Ir the calculation gives a contact hyperfine field of −12.7 T, counted as positive along the crystal's net spin moment.", "By Löwdin's projections in the DFT code, Ir's d orbitals hold 6.87 electrons, and dxy + dx²−y² − (dxz + dyz)/2 − dz² is −0.11, with z along the axis of Vzz. These counts move charge from anions to cations, so they compare only between sites with like neighbours, and to about 0.03 electron. A positive imbalance makes Vzz more positive, but uneven p orbitals, which aren't counted, often outweigh it.", "The isomer shift is against Ir metal, from the density at the nucleus by a straight line that is fitted to the measured shifts of 7 sites. So few sites make the known error itself unsure, and five of them are complex ions, which we calculated in salts of our own choice.", "The remaining notes are on the crystal's structure and ground state.", "The magnetic order is undecided, since the lowest states are too close to rank with confidence.", "The moments vanish in a run with spin–orbit coupling, so the magnetic order that is given may exist only without it."]}, "run_times": {"this_property": ["r²SCAN single point with electric field gradients (18 atoms, 980 k-points, spin-polarised): 99 s on 4 vCPUs (Intel Xeon).", "r²SCAN single point with electric field gradients on a coarser k-mesh as a check (18 atoms, 486 k-points, spin-polarised): 3.5 min on 4 vCPUs (Intel Xeon).", "r²SCAN single point (18 atoms, 512 k-points, spin-polarised): 25 s on 16 vCPUs (AMD EPYC).", "Together these used 27 vCPU-minutes."]}}